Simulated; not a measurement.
{"formula": "ZrAl8C7", "space_group": "R-3m", "property": "orbital make-up of the electronic states", "method": {"name": "r²SCAN, with Löwdin's projections of the states", "program": "our DFT code", "known_error": "In our tests on 61 crystals, our DFT code and VASP agreed within 0.05 eV on a centre and 1 point on a share nine times in ten, but another choice of orbitals often changes a share by 10 to 60% of itself, and typically moves a centre by 0.1 eV, or by 0.3 for an early metal's d and 0.7 for a metal's p."}, "notes": ["Our DFT code projects the states on free atoms' orbitals, made orthogonal by Löwdin's method, and our own script averages over energy, so counts and shares are approximate.", "A shell's centre is the mean energy of the middle 80% of its filled states, over all its element's atoms, and its marks are the means around their 10% and 90% points. Its count includes its share of the bonds, so a formally empty shell has one too.", "Energies are from the Fermi level, and states are counted down to −17 eV. A shell may have gaps between its marks, so its centre is a mean and needn't be a level. Weight in a distant band can pull a mark far out, and the centre too.", "Densities of states are of both spins, and are converged to about 5%, except beside narrow peaks and in dips. Those at the Fermi level are averaged over about 0.1 eV, so beside a steep edge they take in its tail.", "The rest of the states lies in shells that aren't named, such as most elements' outer s, or in no orbital, as between the atoms. Most metals' empty p shells aren't projected on, so their neighbours' counts and shares take in part of that weight."], "caution": "The crystal's structure or ground state is in some doubt; see the notes after the results.", "values": {"filled_shells": {"Zr 4d": {"electrons_per_atom": 2.7, "centre_eV": null, "lower_mark_eV": null, "upper_mark_eV": -1.8}, "Al 3p": {"electrons_per_atom": 1.5, "centre_eV": null, "lower_mark_eV": null, "upper_mark_eV": -1.6}, "C 2p": {"electrons_per_atom": 3.8, "centre_eV": -2.95, "lower_mark_eV": -5.9, "upper_mark_eV": -0.9}}, "states_at_the_fermi_level_per_eV_per_atom": 0.058, "mean_states_per_eV_per_atom_in_ranges_from_the_fermi_level": {"−1.5 to 0 eV": 0.33, "−0.3 to 0 eV": 0.14, "0 to 0.3 eV": 0.034, "0 to 1.5 eV": 0.052}, "shares_at_the_fermi_level_percent": {"C 2p": 80, "Zr 4d": 11, "Al 3p": 4, "the rest": 5}, "states_at_the_fermi_level_per_eV_per_atom_of_its_element": {"Zr 4d": 0.098, "Al 3p": 0.005, "C 2p": 0.11}}, "structure": {"cell": {"a": 3.343, "c": 57.824}, "sites": [["Zr", "3a", 0, 0, 0], ["Al", "6c", 0, 0, 0.1839], ["Al", "6c", 0, 0, 0.2544], ["Al", "6c", 0, 0, 0.3733], ["Al", "6c", 0, 0, 0.4438], ["C", "3b", 0, 0, 0.5], ["C", "6c", 0, 0, 0.217], ["C", "6c", 0, 0, 0.3095], ["C", "6c", 0, 0, 0.4066]], "relaxed_in": "r²SCAN", "starting_structure": "a calculated one from the Materials Cloud three-dimensional crystals database, as copied in the data set Massive Atomic Diversity"}, "ground_state": {"method": "r²SCAN", "program": "our DFT code", "energy_above_hull_meV_per_atom": 11, "magnetic_order": "none"}, "notes_on_the_results": {"notes": ["Part of Zr 4d lies far down, among the s bands, which pull its lower mark down to −10.0 eV, and can pull its centre too, which comes out at −4.28 eV, so neither is given as a value.", "Part of Al 3p lies far down, among the s bands, which pull its lower mark down to −12.1 eV, and can pull its centre too, which comes out at −6.33 eV, so neither is given as a value.", "Within 1.5 eV of the Fermi level the density of states, per eV and atom and averaged over about 0.1 eV, is highest (0.56) at the lower end of that range. Within 1.5 eV of the Fermi level it is lowest (0.035) at +0.10 eV.", "The remaining notes are on the crystal's structure and ground state.", "The ground state's bands, in r²SCAN, touch or overlap only slightly, and that functional can close a real gap."]}, "run_times": {"this_property": ["Our DFT code, r²SCAN single point with density of states (16 atoms, 12×12×12 k-mesh, 23×23×23 k-mesh for the density of states): 67 s on 16 vCPUs (AMD EPYC)."]}}